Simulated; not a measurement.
{"formula": "Bi2Ge2O7", "space_group": "C2/m", "property": "effective masses", "method": {"name": "r²SCAN without spin–orbit coupling or phonons, as the bare bands' conductivity masses, averaged over each edge's carriers at 300 K", "program": "The DFT code and BoltzTraP2 26.3.1", "known_error": "Without spin–orbit coupling, masses in compounds of Tl, Pb, Bi, Po or At can be far off, and in our tests on two lead chalcogenides were about four times the measured ones or more."}, "notes": ["A carrier's mass is the harmonic mean over directions.", "The distance to the next band is the least at one k-point, among the states within 0.1 eV of the edge.", "Spin–orbit coupling on its heavy atoms can change the masses markedly.", "Coordinates of k are in the reciprocal axes of the conventional cell.", "The remaining notes are on the crystal's structure and ground state.", "With spin–orbit coupling a gap in r²SCAN is usually too narrow, so it needn't be nearer the real one than the gap without."], "caution": "The crystal's structure or ground state is in some doubt; see the notes after the results.", "values": {"electron_mass_mₑ": 0.53, "electron_masses_by_direction_mₑ": {"at 19° from a": 0.4, "along b": 0.5, "at 19° from the normal to the ab plane": 0.89}, "electron_density_of_states_mass_mₑ": 0.55, "effective_density_of_conduction_states_at_300_K_per_cm3": 1e+19, "conduction_bottom_at": "zone-boundary point k = (0, 0, 0.5)", "distance_to_the_next_conduction_band_eV": 1.8, "hole_mass_mₑ": 1.3, "hole_masses_by_direction_mₑ": {"at 19° from the normal to the bc plane": 0.89, "along b": 1.1, "at 19° from c": 5.3}, "hole_density_of_states_mass_mₑ": 2.3, "effective_density_of_valence_states_at_300_K_per_cm3": 9e+19, "valence_top_at": "near k = (0.12, 0, 0.39)", "distance_to_the_next_valence_band_eV": 1.07}, "structure": {"cell": {"a": 7.323, "b": 9.107, "c": 4.934, "beta": 99.46}, "sites": [["Bi", "4g", 0, 0.2993, 0], ["Ge", "4i", 0.2295, 0, 0.4333], ["O", "2c", 0, 0, 0.5], ["O", "4i", 0.3816, 0, 0.7512], ["O", "8j", 0.2614, 0.1588, 0.2493]], "relaxed_in": "r²SCAN", "starting_structure": "a calculated one, made by putting other elements into a structure from the Materials Project or the Crystallography Open Database and relaxing it with the learned potential PET-OMat"}, "ground_state": {"method": "r²SCAN", "program": "dft", "energy_above_hull_meV_per_atom": 48, "magnetic_order": "none"}, "notes_on_the_results": {"notes": ["The valence band comes within 0.02 eV of its top at the zone-boundary point k = (0, 0, 0.5) too.", "The remaining notes are on the crystal's structure and ground state.", "Learned potentials relaxed some other structures of this formula and put them higher, and DFT didn't calculate them, so one may still be lower.", "Without spin–orbit coupling, a wide gap in r²SCAN of an oxide of Bi is typically within about 10% of the measured edge of absorption."]}, "run_times": {"this_property": ["r²SCAN single point with band energies, 2 runs (11 atoms, 60 k-points): 4 s (bands at 1 k-point) and 11 s (bands at 100 k-points) on 4 vCPUs (AMD EPYC).", "r²SCAN single point with band energies, 4 runs (11 atoms, 60 k-points): from 7 s (bands at 272 k-points) to 15 s (bands at 320 k-points) on 16 vCPUs, summing to 44 s.", "BoltzTraP2, band interpolation and Boltzmann transport (11 atoms, 2 bands, 600 irreducible k-points): 7 s on 4 vCPUs (AMD EPYC).", "Together these used 13 vCPU-minutes."]}}